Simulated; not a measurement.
{"formula": "Sr2Pd5As4", "space_group": "Fmmm", "property": "relaxed structure and formation energy", "method": {"name": "r²SCAN", "program": "dft", "known_error": "On compounds other than oxides and halides in our tests, it missed measured formation enthalpies by 0.06 eV per atom and volumes by 1.6% on average. Its competing phases and elements may have used any of our builds. Put on one zero, their energies agreed within 0.13 meV per atom in nine of ten, but about one magnetic run in fifty ended in another state."}, "notes": ["A learned potential took the relaxation's first steps, and DFT finished it. No distortion of lower symmetry was looked for, except any that an order of spins or orbitals brings, so the crystal may be unstable against one.", "The hull is built from a list of measured and predicted phases of these elements, in the same method. Most of those were relaxed by a learned potential and then loosely by DFT, which in a few left the potential's cell as it was.", "In our tests the cohesive energies of 22 transition metals missed by 0.4 eV per atom on average, and a compound carries its elements' errors in proportion.", "The states at the Fermi level are averaged over about 0.1 eV.", "A label such as Pd1 counts that element's sites, in the structure's order.", "The formation energy is relative to fcc Sr (ferromagnetic in r²SCAN, unlike the real metal; the moments lower that metal by about 8 meV per Sr atom), fcc Pd (ferromagnetic in r²SCAN, unlike the real metal; the moments lower that metal by about 10 meV per Pd atom) and black As (not its usual form).", "Our list of phases has no other structure of this formula, so none was compared."], "values": {"formation_energy_eV_per_atom": -0.703, "energy_above_hull_meV_per_atom": 106, "cohesive_energy_eV_per_atom": 3.94, "band_gap_eV": 0.0, "states_at_fermi_level_per_eV_per_atom": 0.4, "unenhanced_sommerfeld_coefficient_mJ_per_K2_per_mol_of_atoms": 0.95, "density_g_per_cm3": 7.39, "volume_Å3_per_atom": 20.58, "magnetic_order": "none", "dimensions_of_bonding": 3, "is_polar": false, "nearest_neighbours_Å": {"Pd–As": 2.49, "Sr–As": 3.38}, "neighbours": {"Sr": "8 As (4 at 3.38, 2 at 3.59 and 2 at 3.84 Å) and 10 Pd (4 at 3.41, 2 at 3.58 and 4 at 3.65 Å)", "Pd1": "4 As at 2.49 Å and 4 Pd at 3.01 Å [PdAs₄ square, angles 85 to 95°]", "Pd2": "4 As at 2.54 Å and 4 Pd (2 at 2.93 and 2 at 3.01 Å) [PdAs₄ square, angles 87 to 93°]", "Pd3": "4 As at 2.54 Å and 2 Pd at 2.93 Å [PdAs₄, with angles of 87, 109 and 136°]", "As": "5 Pd (1 at 2.49 and 4 at 2.54 Å) and 4 Sr (2 at 3.38, 1 at 3.59 and 1 at 3.84 Å)"}, "lowest_mixture_of_other_formulas": [{"formula": "SrPd3As2", "space_group": "C2/m", "share_of_atoms": 0.645, "formation_energy_eV_per_atom": -0.784, "structure_is_from": "Alexandria"}, {"formula": "Sr2Pd3As3", "space_group": "Immm", "share_of_atoms": 0.265, "formation_energy_eV_per_atom": -0.951, "structure_is_by_analogy": true}, {"formula": "SrPd4As6", "space_group": "C2/c", "share_of_atoms": 0.091, "formation_energy_eV_per_atom": -0.581, "structure_is_by_analogy": true}], "energy_above_that_mixture_meV_per_atom": 106}, "structure": {"cell": {"a": 5.855, "b": 10.506, "c": 14.72}, "sites": [["Sr", "8i", 0, 0, 0.3595], ["Pd", "4a", 0, 0, 0], ["Pd", "8e", 0.25, 0.25, 0], ["Pd", "8f", 0.25, 0.25, 0.25], ["As", "16m", 0, 0.1594, 0.1251]], "relaxed_in": "r²SCAN", "before_relaxation": {"source": "a calculated one from the Alexandria database", "space_group": "Fmmm", "cell": {"a": 5.878, "b": 10.518, "c": 14.971}, "sites": [["Sr", "8i", 0, 0, 0.3614], ["Pd", "4a", 0, 0, 0], ["Pd", "8e", 0.25, 0.25, 0], ["Pd", "8f", 0.25, 0.25, 0.25], ["As", "16m", 0, 0.159, 0.1253]]}}, "notes_on_the_results": {"notes": ["Through its 8 As, Sr shares faces with 2 Sr and 4 Pd, edges with 8 Sr and 7 Pd, and corners with 14 Pd. Through its 4 As, Pd1 shares edges with 6 Sr and 4 Pd, and corners with 4 Sr and 8 Pd (Pd–As–Pd 142°). Through its 4 As, Pd2 shares edges with 4 Sr and 6 Pd, and corners with 8 Sr and 4 Pd (Pd–As–Pd 136°). Through its 4 As, Pd3 shares faces with 4 Sr, edges with 4 Pd, and corners with 4 Sr and 8 Pd (Pd–As–Pd 136 to 142°).", "No lower state came from starting with parallel spins."]}, "run_times": {"relaxation_and_ground_state": ["The learned potential PET-MAD, first guess at the structure, which DFT may not use (11 atoms): 16 s on 4 vCPUs (AMD EPYC).", "r²SCAN single point, 4 runs (11 atoms): from 24 s (144 k-points, light settings) to 37 s (144 k-points, spin-polarised, light settings) on 4 vCPUs (Intel Xeon), summing to 2.0 min.", "r²SCAN single point (11 atoms, 480 k-points): 11 s on 16 vCPUs (AMD EPYC).", "r²SCAN relaxation (11 atoms, 160 k-points, 6 steps): 10 s on 16 vCPUs (AMD EPYC).", "r²SCAN single point with band energies (11 atoms, 240 k-points, bands at 195 k-points): 12 s on 16 vCPUs (AMD EPYC).", "Together these used 18 vCPU-minutes."]}}